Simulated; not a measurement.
{"subject": "Diffusion of one Zr adatom at a B step (with a triangular microfacet) of Mg(0001)", "series": ["Adatoms at a B step (with a triangular microfacet) of Mg(0001), in which the adatom changes", "Zr adatoms at a B step (with a triangular microfacet) of metals' close-packed faces, in which the substrate's metal changes"], "substrate": "The cell has Mg₁₀₈ and one adatom, in 9.53 × 22.60 Å at 90°, and is 26.6 Å high. It was cut from the hcp crystal (a = 3.177 Å in r²SCAN+rVV10, and r²SCAN+rVV10's c/a of 1.618), with close-packed rows along x, and its lowest 54 atoms are held. The slab is the vicinal (1 0 -1 8) face, whose straight steps have no kinks and lie only four or five rows apart. The clean slab was relaxed in each semilocal method, also from one random shake, which found nothing lower by over 0.02 eV. No other reconstruction was tried, whatever the real face does.", "method": {"r²SCAN+rVV10": "Plane-wave PAW in the DFT code, with a cutoff of 450 eV (the middle of a smooth one), 4 × 2 k-points shifted off Γ, Gaussian smearing of 0.15 eV extrapolated to zero, and a dipole correction. Spin is collinear, with a free moment. Each site and saddle is converged to 0.03 eV/Å on DFT's own forces, and each saddle's DFT curvature along its path is negative or nearly zero, unless a doubt says otherwise. Forces had an SCF tolerance of 1e-6 eV an atom, which is looser than the default. Each energy had the default, and the program's search for lower electronic states.", "PBEsol": "Converged in the same way at its own lattice constant (-0.0%), with a cutoff of 420 eV. r²SCAN+rVV10's points didn't give its barriers, so it had a search of its own, from those paths.", "RPBE": "Converged in the same way at its own lattice constant (+1.7%), with a cutoff of 420 eV. r²SCAN+rVV10's points didn't give its barriers, so it had a search of its own, from those paths.", "search": "The learned potential PET-MAD-S v1.6.0 and then PET-OMat-S v1.0.0, corrected to this case's 50 r²SCAN+rVV10 points, proposed the structures. From 23 unlike places it found 5 sites and traced 3 paths between sites, and 2 exchanges with one surface atom, of which DFT followed the lowest if it came within about 0.6 eV of the hops. Every energy here is DFT's, but which sites a saddle joins, and the stability of each point in other directions, rest on that corrected potential.", "left_out": "The energies have no zero-point or thermal part, and no spin–orbit coupling. The cell is neutral, and the surface has no defects but those named."}, "known_errors": ["Against 5 measured barriers along steps, r²SCAN+rVV10's median error is 35% (0.27 eV), and against 10 measured Ehrlich–Schwoebel barriers it is 0.15 eV (120% of their mean size), with 0.68 eV the worst. PBEsol's are 39% and 136%, and RPBE's 30% and 98%. Always guessing the median measured value would err by 18% and 0.05 eV (44%), so both miss our marks. It was noticed afterwards that one measured descent probably counts from a trap at the step's brink. Counted so, r²SCAN+rVV10's median error falls to 0.10 eV (85%), which still misses. Real steps have kinks, at which descent can be easier. On flat faces, mostly of metals, r²SCAN+rVV10's barriers have a median error of 26% against 87 measurements, which misses our mark of 20%.", "Against 26 measured adsorption energies of metal atoms, nearly all on metals, r²SCAN+rVV10's median error is 26% (0.53 eV; always guessing the measured median gives 15%), and it binds too strongly in 21. That misses our mark of 10%.", "A harder search from other starts, begun on another potential, was made for 7 random cases of this sort (1 slower one had not ended, and may do worse). It changed none of 27 barriers by over 0.03 eV, and 1 more had a value in only one of the searches. Rearranged structures are only met by chance, and it met one over 0.1 eV below the usual search's lowest in none of those cases.", "In 4 random cases at steps, one more layer with a finer k-mesh and more vacuum changed barriers by a mean of 0.02 eV (4% of their mean size) and at most 0.05 eV, and adsorption energies by a mean of 0.01 eV (1% or less of their mean size) and at most 0.01 eV. It changed one case's Ehrlich–Schwoebel barriers by more, from +0.09 to -0.06 eV by a hop, and from -0.07 to -0.16 by exchange. Wider terraces weren't tried. "], "meanings": "An adsorption energy is from the clean slab and the free atom, and is negative where the atom binds. The terrace's hop runs along the step, between the first and second rows behind the edge's own, though here its highest saddle lies between the second and the third in r²SCAN+rVV10. A barrier for descending counts from the lowest site at the brink, or from the terrace's if the brink has none. An Ehrlich–Schwoebel barrier is the descent's saddle less that of the terrace's hop. In an exchange the adatom takes the place of an atom of the edge, and pushes it out to the step's foot. Exchange on the terrace and along the foot isn't covered, though on some (100) faces it is the terrace's easier move.", "doubts": ["Some of these results are doubtful; see the notes after them."], "energies_eV": {"barrier for hopping on the terrace": {"r²SCAN+rVV10": 0.048}, "barrier for hopping along the step's foot": {"r²SCAN+rVV10": 0.072, "PBEsol": 0.026, "RPBE": 0.067}, "barrier for descending by a hop": {"r²SCAN+rVV10": 0.906, "PBEsol": 1.07, "RPBE": 0.876}, "Ehrlich–Schwoebel barrier, by a hop": {"r²SCAN+rVV10": 0.751}, "barrier for descending by exchange": {"r²SCAN+rVV10": 0.065, "PBEsol": 0.097, "RPBE": 0.046}, "Ehrlich–Schwoebel barrier, by exchange": {"r²SCAN+rVV10": -0.09}, "energy at the step's foot, from the terrace": {"r²SCAN+rVV10": -0.992}, "adsorption energy at the step's foot": {"r²SCAN+rVV10": -3.558, "PBEsol": -4.185, "RPBE": -3.364}, "adsorption energy in the rearranged structure": {"r²SCAN+rVV10": -4.102}}, "not_found": ["The barrier for hopping on the terrace isn't given in PBEsol, as PBEsol's lowest route has its top at the brink, between the edge's row and the first one behind it. That route's top lies 0.10 eV above the site.", "The barrier for hopping on the terrace isn't given in RPBE, as RPBE's lowest route has its top at the brink, between the edge's row and the first one behind it. That route's top lies 0.05 eV above the site.", "Nor is any Ehrlich–Schwoebel barrier given in PBEsol and RPBE, as those count from the terrace's saddle.", "The energy at the step's foot from the terrace isn't given in PBEsol and RPBE, as its search took the site at the brink for the terrace's."], "agreement_between_methods": ["The barrier for hopping along the step's foot spans 0.046 eV among these 3 methods, or 84% of their mean size.", "The adsorption energy at the step's foot spans 0.821 eV among these 3 methods, or 22% of their mean size.", "Of descent by a hop and descent by exchange, descent by exchange is lower in r²SCAN+rVV10, PBEsol and RPBE.", "They agree on the sign of each energy that more than one of them gives."], "rates_per_second": {"about": "At 25, 100, 250 and 400 °C, for crossing one copy of that saddle from the site that its barrier counts from, by transition-state theory with no tunnelling or recrossing. Every method takes r²SCAN+rVV10's prefactors, which treat the adatom alone, on a held slab, as a quantum harmonic oscillator. The prefactors haven't been checked against measurements, and an error of 0.1 eV in a barrier changes a rate 49-fold at 25 °C and 5.6-fold at 400 °C.", "hopping on the terrace": {"prefactor": "1.3e12, 1.3e12, 1.3e12, 1.3e12 (from vibrations of 1.2, 1.3 and 4.3 THz at the site, and 1.3 and 3.7 THz across the saddle)", "note": "The barrier is under 3 kT from 25 °C in r²SCAN+rVV10. The motion is then no longer by separate hops, and the rate is only a scale.", "r²SCAN+rVV10": "2.1e11, 3.0e11, 4.6e11, 5.8e11"}, "hopping along the step's foot": {"prefactor": "2.0e12, 2.0e12, 2.0e12, 2.0e12 (from vibrations of 2.0, 3.2 and 3.6 THz at the site, and 3.1 and 3.7 THz across the saddle)", "note": "The barrier is under 3 kT from 25 °C in r²SCAN+rVV10, PBEsol and RPBE. The motion is then no longer by separate hops, and the rate is only a scale.", "r²SCAN+rVV10": "1.2e11, 2.1e11, 4.0e11, 5.7e11", "PBEsol": "7.1e11, 8.7e11, 1.1e12, 1.3e12", "RPBE": "1.4e11, 2.4e11, 4.4e11, 6.2e11", "fastest_over_slowest": "6, 4.2, 2.8, 2.2"}, "descending by a hop": {"prefactor": "1.7e12, 1.7e12, 1.7e12, 1.7e12 (from vibrations of 1.4, 1.5 and 4.3 THz at the site, and 1.9 and 2.8 THz across the saddle)", "r²SCAN+rVV10": "8.3e-4, 9.9e-1, 3.2e3, 2.8e5", "PBEsol": "1.4e-6, 6.0e-3, 8.4e1, 1.7e4", "RPBE": "2.7e-3, 2.5e0, 6.2e3, 4.7e5", "fastest_over_slowest": "1.9e3, 4.2e2, 74, 28"}, "descending by exchange": {"prefactor": "1.3e12, 1.3e12, 1.3e12, 1.3e12 (assumed to be that for hopping on the terrace, so these rates may be tenfold off or more)", "note": "The barrier is under 3 kT from 25 °C in r²SCAN+rVV10 and RPBE, and from 250 °C in PBEsol. The motion is then no longer by separate hops, and the rate is only a scale.", "r²SCAN+rVV10": "1.1e11, 1.8e11, 3.2e11, 4.4e11", "PBEsol": "3.1e10, 6.6e10, 1.6e11, 2.5e11", "RPBE": "2.2e11, 3.2e11, 4.8e11, 6.1e11", "fastest_over_slowest": "7.3, 4.9, 3.1, 2.4"}}, "sites_and_saddles_in_r²SCAN+rVV10": {"terrace site": {"nearest_neighbours_A": "1 Mg at 2.69", "distance_beyond_the_edge's_row_A": -5.45, "height_over_the_edge's_row_A": 1.97, "most_displaced_atom_of_the_slab": "Mg, by 0.77 Å", "adatom's_Hirshfeld_moment_muB": 2.25, "cell's_moment_muB": 2.58, "change_in_the_work_function_eV": -0.25, "atoms_around_the_adatom_A": "Zr 0.00 0.00 0.00; Mg 0.00 0.62 -2.62; Mg -1.52 -2.15 -2.28; Mg 1.52 -2.15 -2.28; Mg 1.54 2.94 -1.09; Mg -1.54 2.94 -1.09; Mg 3.06 0.40 -1.68; Mg -3.07 0.40 -1.68"}, "saddle on the terrace": {"energy_over_the_terrace_site_eV": 0.048, "nearest_neighbours_A": "1 Mg at 2.78, 1 Mg at 3.08, 1 Mg at 3.10", "distance_beyond_the_edge's_row_A": -5.94, "height_over_the_edge's_row_A": 2.08, "most_displaced_atom_of_the_slab": "Mg, by 0.53 Å", "adatom's_Hirshfeld_moment_muB": 2.33, "cell's_moment_muB": 2.62, "change_in_the_work_function_eV": -0.27, "adatom's_rough_share_of_the_motion_along_the_path": 0.68, "atoms_around_the_adatom_A": "Zr 0.00 0.00 0.00; Mg -0.98 1.16 -2.33; Mg 0.77 -1.69 -2.46; Mg 2.32 0.93 -1.84; Mg -2.31 -1.66 -2.24; Mg 0.70 3.44 -1.07"}, "site at the brink": {"energy_over_the_terrace_site_eV": -0.108, "nearest_neighbours_A": "1 Mg at 2.69", "distance_beyond_the_edge's_row_A": -2.59, "height_over_the_edge's_row_A": 1.91, "most_displaced_atom_of_the_slab": "Mg, by 0.84 Å", "adatom's_Hirshfeld_moment_muB": 2.13, "cell's_moment_muB": 2.39, "change_in_the_work_function_eV": -0.28, "atoms_around_the_adatom_A": "Zr 0.00 0.00 0.00; Mg 0.00 0.38 -2.66; Mg 1.51 2.72 -1.16; Mg -1.52 2.72 -1.16; Mg 3.07 0.23 -1.66; Mg -3.07 0.23 -1.66; Mg 1.52 -2.31 -2.27; Mg -1.53 -2.31 -2.27"}, "saddle of the descent by a hop": {"energy_over_the_terrace_site_eV": 0.798, "nearest_neighbours_A": "2 Mg at 2.98", "distance_beyond_the_edge's_row_A": 1.16, "height_over_the_edge's_row_A": 2.08, "most_displaced_atom_of_the_slab": "Mg, by 0.12 Å", "adatom's_Hirshfeld_moment_muB": 2.8, "cell's_moment_muB": 2.83, "change_in_the_work_function_eV": -0.37, "adatom's_rough_share_of_the_motion_along_the_path": 0.94, "atoms_around_the_adatom_A": "Zr 0.00 0.00 0.00; Mg 1.66 -0.66 -2.38; Mg -1.66 -0.66 -2.38; Mg 0.00 -3.28 -2.79; Mg 0.00 0.89 -4.51; Mg 4.77 -0.65 -2.29"}, "saddle of the descent by exchange": {"energy_over_the_terrace_site_eV": -0.042, "nearest_neighbours_A": "1 Mg at 2.79, 1 Mg at 2.99, 1 Mg at 3.22, 1 Mg at 3.26", "distance_beyond_the_edge's_row_A": -1.81, "height_over_the_edge's_row_A": 2.05, "most_displaced_atom_of_the_slab": "Mg, by 0.53 Å", "adatom's_Hirshfeld_moment_muB": 2.24, "cell's_moment_muB": 2.29, "change_in_the_work_function_eV": -0.33, "adatom's_rough_share_of_the_motion_along_the_path": 0.67, "atoms_around_the_adatom_A": "Zr 0.00 0.00 0.00; Mg 0.69 -0.48 -2.66; Mg -1.04 2.32 -1.57; Mg -2.48 -0.40 -2.02; Mg 2.04 2.07 -1.47; Mg -0.96 -3.06 -2.67"}, "site at the step's foot": {"energy_over_the_terrace_site_eV": -0.992, "nearest_neighbours_A": "1 Mg at 2.94, 1 Mg at 3.02, 1 Mg at 3.08, 1 Mg at 3.09, 1 Mg at 3.15", "distance_beyond_the_edge's_row_A": 2.67, "height_over_the_edge's_row_A": -0.23, "most_displaced_atom_of_the_slab": "Mg, by 0.20 Å", "adatom's_Hirshfeld_moment_muB": 1.84, "cell's_moment_muB": 1.98, "change_in_the_work_function_eV": -0.15, "atoms_around_the_adatom_A": "Zr 0.00 0.00 0.00; Mg 0.16 -1.15 -2.70; Mg -1.45 1.60 -2.11; Mg 1.74 1.55 -2.02; Mg -1.41 -2.74 -0.31; Mg 1.68 -2.65 -0.31; Mg -2.96 -1.07 -2.43"}, "saddle along the step's foot": {"energy_over_the_terrace_site_eV": -0.92, "nearest_neighbours_A": "1 Mg at 2.80, 1 Mg at 2.95, 1 Mg at 3.17, 1 Mg at 3.18", "distance_beyond_the_edge's_row_A": 2.76, "height_over_the_edge's_row_A": -0.38, "most_displaced_atom_of_the_slab": "Mg, by 0.53 Å", "adatom's_Hirshfeld_moment_muB": 1.87, "cell's_moment_muB": 2.02, "change_in_the_work_function_eV": -0.13, "adatom's_rough_share_of_the_motion_along_the_path": 0.74, "atoms_around_the_adatom_A": "Zr 0.00 0.00 0.00; Mg -0.01 1.59 -2.31; Mg -0.01 -2.95 -0.18; Mg 1.50 -1.24 -2.50; Mg -1.52 -1.24 -2.50; Mg 3.04 1.19 -1.54; Mg -3.06 1.20 -1.54; Mg 3.05 -2.51 -0.21; Mg -3.07 -2.51 -0.21"}, "rearranged structure": {"energy_over_the_terrace_site_eV": -1.537, "nearest_neighbours_A": "1 Mg at 3.07, 1 Mg at 3.08, 2 Mg at 3.10, 1 Mg at 3.15, 1 Mg at 3.19, 2 Mg at 3.20", "distance_beyond_the_edge's_row_A": 0.13, "height_over_the_edge's_row_A": -0.09, "most_displaced_atom_of_the_slab": "Mg, by 3.22 Å, with its neighbours 1 Mg at 3.00, 1 Mg at 3.05, 1 Mg at 3.06, 1 Zr at 3.10, 1 Mg at 3.10 Å", "adatom's_Hirshfeld_moment_muB": 1.66, "cell's_moment_muB": 2.34, "change_in_the_work_function_eV": -0.04, "atoms_around_the_adatom_A": "Zr 0.00 0.00 0.00; Mg -1.62 1.39 -2.20; Mg 1.56 1.36 -2.28; Mg -0.03 -1.29 -2.81; Mg 1.82 2.44 0.55; Mg 3.14 -0.22 0.13; Mg -3.18 -0.12 0.06; Mg 1.52 -2.77 -0.47; Mg -1.58 -2.75 -0.46; Mg -0.03 3.94 -1.43"}}, "clean_surface": {"work_function_eV": {"r²SCAN+rVV10": 3.8, "PBEsol": 3.73, "RPBE": 3.61}}, "free_atom": {"moment_muB": {"r²SCAN+rVV10": 4.0, "PBEsol": 4.0, "RPBE": 2.0}, "note": "Each is that method's lowest state, while the real atom has 2 unpaired electrons (by ASE's table)."}, "notes_on_the_results": {"doubts": ["The search met a structure in which the atom has gone beneath the surface, or displaced or reacted with its atoms, and which is 0.54 eV lower in r²SCAN+rVV10, 0.70 eV lower in PBEsol and 0.61 eV lower in RPBE. So any barriers are those of a metastable adatom. In r²SCAN+rVV10 that structure is the exchange's end."]}, "run_times": ["r²SCAN+rVV10 relaxation of a bulk metal in the DFT code (2 atoms): 15 s on 8 vCPUs (AMD EPYC).", "r²SCAN+rVV10 relaxation of a clean slab (108 atoms): 522 s on 16 vCPUs (AMD EPYC).", "search for sites and paths on the learned potential PET-MAD-S v1.6.0 (109 atoms): 350 s on 8 vCPUs (Intel Xeon).", "r²SCAN+rVV10 single points that steer the search in the DFT code, 16 runs (109 atoms): 13 to 31 s each on one H100.", "search for sites and paths on the learned potential PET-OMat-S v1.0.0, corrected to the DFT points so far, 14 runs (109 atoms): 203 to 1,077 s each on 8 vCPUs (AMD EPYC, Intel Xeon).", "r²SCAN+rVV10 points that settle a minimum, and its search for lower states, in the DFT code, 4 runs (109 atoms): 38 to 46 s each on one H100.", "r²SCAN+rVV10 points that settle a saddle, and its search for lower states, in the DFT code, 4 runs (109 atoms): 50 to 327 s each on one H100.", "r²SCAN+rVV10 single point of a clean slab, with the search for lower states, in the DFT code (108 atoms): 567 s on 16 vCPUs (Intel Xeon).", "r²SCAN+rVV10 states of a free atom in the DFT code (1 atoms): 291 s on 8 vCPUs (AMD EPYC).", "r²SCAN+rVV10 single points for the adatom's vibrations in the DFT code, 6 runs (109 atoms): 42 to 70 s each on one H100.", "PBEsol relaxation of a bulk metal in the DFT code (2 atoms): 7 s on 8 vCPUs (AMD EPYC).", "PBEsol relaxation of a clean slab, 2 runs (108 atoms): 67 to 362 s each on 16 vCPUs (AMD EPYC 9755, Intel Xeon Platinum 8488C).", "PBEsol single point of a clean slab, with the search for lower states, in the DFT code (108 atoms): 469 s on 16 vCPUs (AMD EPYC 9755).", "PBEsol states of a free atom in the DFT code (1 atoms): 100 s on 8 vCPUs (AMD EPYC).", "PBEsol points that settle a minimum, and its search for lower states, in the DFT code, 5 runs (109 atoms): 27 to 69 s each on one H100.", "PBEsol points that settle a saddle, and its search for lower states, in the DFT code, 8 runs (109 atoms): 30 to 91 s each on one H100.", "PBEsol single points that steer the search in the DFT code, 6 runs (109 atoms): 11 to 20 s each on one H100.", "RPBE relaxation of a bulk metal in the DFT code (2 atoms): 7 s on 8 vCPUs (AMD EPYC).", "RPBE relaxation of a clean slab, 2 runs (108 atoms): 47 to 486 s each on 16 vCPUs (AMD EPYC 9755, Intel Xeon Platinum 8488C).", "RPBE single point of a clean slab, with the search for lower states, in the DFT code (108 atoms): 495 s on 16 vCPUs (AMD EPYC 9755).", "RPBE states of a free atom in the DFT code (1 atoms): 22 s on 8 vCPUs (AMD EPYC).", "RPBE points that settle a minimum, and its search for lower states, in the DFT code, 5 runs (109 atoms): 32 to 72 s each on one H100.", "RPBE points that settle a saddle, and its search for lower states, in the DFT code, 6 runs (109 atoms): 35 to 146 s each on one H100.", "RPBE single points that steer the search in the DFT code, 7 runs (109 atoms): 11 to 23 s each on one H100."]}